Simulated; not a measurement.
{"formula": "Y3CSe2", "space_group": "Immm", "property": "electric field gradients and quadrupole couplings", "method": {"name": "r²SCAN", "program": "dft", "known_error": "In our tests on 74 crystals, 83 quadrupole couplings of various elements lay typically 10% from the measured ones, and within 25% four times in five, though small ones can be far off."}, "notes": ["The gradients are for atoms at rest. Vzz is the tensor's principal value of largest size. A site's number counts its element's sites in the structure's order."], "caution": "Some of these results are doubtful; see the notes after them.", "values": {"sites": {"Y1": {"Vzz_1e21_V_per_m2": -5.28, "asymmetry": 0.31}, "Y2": {"Vzz_1e21_V_per_m2": -3.05, "asymmetry": 0.88}, "C": {"Vzz_1e21_V_per_m2": 1.75, "asymmetry": 0.14, "Vzz_axis": "along b (towards a neighbouring Y)"}, "Se": {"Vzz_1e21_V_per_m2": 4.11, "asymmetry": 0.25}}}, "structure": {"cell": {"a": 3.799, "b": 5.564, "c": 12.211}, "sites": [["Y", "2a", 0, 0, 0], ["Y", "4i", 0, 0, 0.3656], ["C", "2d", 0.5, 0, 0.5], ["Se", "4j", 0.5, 0, 0.175]], "relaxed_in": "r²SCAN", "starting_structure": "a calculated one from the Alexandria database"}, "ground_state": {"method": "r²SCAN", "program": "dft", "energy_above_hull_meV_per_atom": 47, "magnetic_order": "none"}, "notes_on_the_results": {"notes": ["By Löwdin's projections, C's p orbital along the axis of Vzz holds 1.10 electrons, and the two across it 1.20 each on average. These counts move charge from anions to cations, so they compare only between sites with like neighbours, and to about 0.03 electron. In our tests an imbalance of under 0.2 electron followed the gradient poorly.", "At Y1, Y2 and Se, a coarser mesh of k-points may change the gradient by up to a quarter, or by 0.04 × 10²¹ V/m² where it is small.", "Where the asymmetry is near 1, Vzz's sign and axis say little.", "The remaining notes are on the crystal's structure and ground state.", "The crystal lies 47 meV per atom above another structure of this formula, one built by analogy with a form of Nd₃CSe₂, in space group Fddd."]}, "run_times": {"this_property": ["r²SCAN single point with electric field gradients, 2 runs (6 atoms): 8 s (1,536 k-points) and 14 s (3,072 k-points) on 16 vCPUs (AMD EPYC).", "r²SCAN single point (6 atoms, 800 k-points): 21 s on 4 vCPUs (AMD EPYC).", "Together these used 7.3 vCPU-minutes."]}}